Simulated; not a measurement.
{"film": "amorphous InGaZnO₄", "defect": "an added O₂ molecule", "method": "Plane-wave PAW DFT in our DFT code, at the one k-point (¼, ¼, ¼) and at the film's own fixed lattice. r²SCAN found the structures, with the middle of a smooth cutoff at 330 eV in the searches and then at 540 eV. HSE06, DD-PBE0 and HISS are single points at those structures, at 510 eV. DD-PBE0 has 1/ε∞ = 0.276 of exact exchange, by the film's calculated ε∞, and HISS is a double range-separated hybrid. An even number of electrons was relaxed without spin, and then tested for a lower magnetic state in r²SCAN, but not in the hybrids. \"HSE06, relaxed\" is no single point, but has each structure converged again in HSE06. At each charge DFT relaxed starting structures about the site. Where a first round of those gave a form of the wanted sort, with an even number of electrons, a learned potential proposed more. The lowest form of that sort was taken, which needn't be the lowest in the cell. Where hops were searched, it then settled, step by step, into any lower minimum that it reaches with its charge kept, either over less than 0.2 eV or, if that minimum is no hop away, by a way no higher than its lowest hop. The film wasn't annealed about it. The two added O stay bonded: as a molecule at 0, a superoxide at −1 and a peroxide at −2. Unlike other even forms, the molecule was relaxed with spin, as a triplet, and has to keep at least 1.4 of its spin of 2 on its own atoms. Two separate added O may lie lower, and so may the charge −4, as two oxide ions. The first starts lay within about 3.5 Å of the chosen O, and were followed wherever they relaxed to. No dispersion correction was added, which would lower a molecule's energy in the film. Its turning and rattling are treated as harmonic vibrations, which is crude in a wide void. A formation energy has the Fermi level at the same method's conduction edge, counts O from ½O₂ at rest, and has Kumagai and Oba's correction for a charge's images. A level (q/q′) is the Fermi level at which those charges' lowest forms tie. Unless they say otherwise, levels are counted from the same method's conduction edge in the perfect cell, with its atoms at rest, so a positive one is in the band. The valence edge is that cell's highest filled level, and a level under it means that the holes would rather be in the band. Two charges' forms may lie at different places, and what is calculated from both then includes the energy of that move. A site that has no such form, as one that traps nothing, has no value. Two sites that lead to one form count once. Each quantity is over the sites that have it in all the methods shown, if there are at least four, and a method that lacks over a fifth of its sites isn't shown. Any groups are by the metals about the defect's anion, or for a level or a filling about the O that was taken out.", "film's_making": "The film is modelled by 8 cubic, periodic and stoichiometric cells of 168 atoms, with no surface and no hydrogen of their own. A learned potential cooled each from a melt, at 10 K/ps from 1,900 to 700 K, at no pressure. r²SCAN relaxed the cells to zero pressure, though a cube keeps a shear stress of about 1 GPa, and aged them: it put a vacancy (neutral, and +2) or a proton at each O, or a hydride beside each metal atom, relaxed, undid that and relaxed again, and kept any form that was over 0.04 eV lower with no O–O or metal–metal bond. A wider search can still find lower ones. A sputtered or ALD film isn't made so, and its structure may differ.", "known_errors": {"levels": "At 30 sites of ten such defects in three compositions, r²SCAN's search was repeated with up to twice the starts and other random shakes. Of their 55 forms, 51 kept their energy within 0.05 eV. The other four differed by 0.3 to 0.5 eV (20 to 35% of r²SCAN's mean gap), two each way, so a search can miss a lower form. In cells four times as large, relaxed again in r²SCAN at the lower cutoff and with no new search, 55 formation energies moved by 0.13 eV, and 39 levels by 0.12 (root mean squares; both about 9% of that gap). Those of charged added O, of two holes and of two trapped electrons moved by up to 0.5. At the same structures, 16 r²SCAN levels differed in VASP by 0.04 eV, and 47 formation energies by 0.08 (root mean squares; 3 and 6% of that gap). From each method's conduction edge, 27 two-electron levels of added O, and of N, F or Cl in an O's place, lay on average 0.60 eV higher in r²SCAN than in the RPA with G₀W₀'s edge, and 0.42 higher in HSE06 (20 and 14% of G₀W₀'s gap). DD-PBE0's and HISS's differed from the RPA's by 2 and 4% of it (root mean squares)."}, "lab_check": {"levels": "No energy or level of this defect in an amorphous film was compared with a measurement, so those and their trends with composition are unchecked. We found no sound measured energy of a peroxide of In, Ga or Zn. In crystals, the enthalpies of making Li₂O₂, SrO₂ and BaO₂ from their metals' oxides and O₂ were compared with measured ones, at 298 K and with r²SCAN's harmonic modes. HSE06's were too high by 0.29 eV for each added O (a root mean square; 49% of their size), which misses our bar of 0.2 eV, DD-PBE0's by 49%, HISS's by 41% and r²SCAN's by 27%. HSE06's changes between metals were off by 17% of the measured changes, within our bar of 50%. HSE06's gap of amorphous InGaZnO₄ is 21% under measured ones, and DD-PBE0's and HISS's are 8 to 9% over."}, "density_g/cm³": 5.84, "sites": "8 in 8 cells, each an O that was chosen beside its cell's widest void", "of_which_are_in_a_lower_form_of_their_cell,_to_which_the_defect_led,_and_needn't_be_typical": 1, "of_which_had_their_hops_searched,_and_so_could_settle_lower": 8, "mean_gap_eV": {"r²SCAN": 1.38, "HSE06": 2.5, "DD-PBE0": 3.44, "HISS": 3.4, "HSE06, relaxed": 2.56}, "sites_with_a_form_from_r²SCAN's_search,_by_charge": {"0": 8, "−1": 8, "−2": 8}, "sites_with_both_even_charges,_by_the_stablest_at_the_conduction_edge": {"r²SCAN": {"−2": 7, "−1": 1}, "HSE06": {"−2": 8}, "DD-PBE0": {"−2": 8}, "HISS": {"−2": 8}, "HSE06, relaxed": {"−2": 7}}, "the level (0/−2) from the conduction edge, in eV": {"sites": 7, "mean": {"r²SCAN": -0.4, "HSE06": -0.6, "DD-PBE0": -1.0, "HISS": -1.04, "HSE06, relaxed": -0.63}, "standard_deviation": {"r²SCAN": 0.14, "HSE06": 0.18, "DD-PBE0": 0.18, "HISS": 0.2, "HSE06, relaxed": 0.17}, "least": {"r²SCAN": -0.56, "HSE06": -0.79, "DD-PBE0": -1.2, "HISS": -1.26, "HSE06, relaxed": -0.81}, "most": {"r²SCAN": -0.18, "HSE06": -0.33, "DD-PBE0": -0.73, "HISS": -0.72, "HSE06, relaxed": -0.36}}, "the level (0/−1) from the conduction edge, in eV": {"sites": 7, "mean": {"r²SCAN": -0.55, "HSE06": -0.76, "DD-PBE0": -1.18, "HISS": -1.24, "HSE06, relaxed": -0.79}, "standard_deviation": {"r²SCAN": 0.32, "HSE06": 0.39, "DD-PBE0": 0.39, "HISS": 0.41, "HSE06, relaxed": 0.38}, "least": {"r²SCAN": -0.95, "HSE06": -1.26, "DD-PBE0": -1.69, "HISS": -1.77, "HSE06, relaxed": -1.29}, "most": {"r²SCAN": -0.02, "HSE06": -0.18, "DD-PBE0": -0.59, "HISS": -0.62, "HSE06, relaxed": -0.21}}, "the level (−1/−2) from the conduction edge, in eV": {"sites": 8, "mean": {"r²SCAN": -0.24, "HSE06": -0.42, "DD-PBE0": -0.81, "HISS": -0.82}, "standard_deviation": {"r²SCAN": 0.21, "HSE06": 0.2, "DD-PBE0": 0.2, "HISS": 0.19}, "least": {"r²SCAN": -0.66, "HSE06": -0.73, "DD-PBE0": -1.1, "HISS": -1.16}, "most": {"r²SCAN": 0.05, "HSE06": -0.14, "DD-PBE0": -0.54, "HISS": -0.59}}, "the correlation energy U, which is the second electron's level less the first's, in eV": {"sites": 8, "mean": {"r²SCAN": 0.32, "HSE06": 0.37, "DD-PBE0": 0.38, "HISS": 0.44}, "standard_deviation": {"r²SCAN": 0.45, "HSE06": 0.48, "DD-PBE0": 0.49, "HISS": 0.48}, "least": {"r²SCAN": -0.3, "HSE06": -0.29, "DD-PBE0": -0.28, "HISS": -0.19}, "most": {"r²SCAN": 0.85, "HSE06": 0.99, "DD-PBE0": 1.02, "HISS": 1.09}}, "the formation energy at charge 0, in eV": {"sites": 8, "mean": {"r²SCAN": 0.59, "HSE06": 1.03, "DD-PBE0": 1.01, "HISS": 0.94, "HSE06, relaxed": 1.01}, "standard_deviation": {"r²SCAN": 0.38, "HSE06": 0.46, "DD-PBE0": 0.45, "HISS": 0.45, "HSE06, relaxed": 0.45}, "least": {"r²SCAN": -0.05, "HSE06": 0.24, "DD-PBE0": 0.23, "HISS": 0.19, "HSE06, relaxed": 0.24}, "most": {"r²SCAN": 1.12, "HSE06": 1.62, "DD-PBE0": 1.59, "HISS": 1.48, "HSE06, relaxed": 1.59}}, "the formation energy at charge −1, in eV": {"sites": 7, "mean": {"r²SCAN": 0.01, "HSE06": 0.22, "DD-PBE0": -0.22, "HISS": -0.36, "HSE06, relaxed": 0.18}, "standard_deviation": {"r²SCAN": 0.3, "HSE06": 0.3, "DD-PBE0": 0.3, "HISS": 0.27, "HSE06, relaxed": 0.3}, "least": {"r²SCAN": -0.35, "HSE06": -0.13, "DD-PBE0": -0.56, "HISS": -0.67, "HSE06, relaxed": -0.18}, "most": {"r²SCAN": 0.59, "HSE06": 0.8, "DD-PBE0": 0.35, "HISS": 0.15, "HSE06, relaxed": 0.74}}, "the formation energy at charge −2, in eV": {"sites": 7, "mean": {"r²SCAN": -0.24, "HSE06": -0.19, "DD-PBE0": -1.03, "HISS": -1.16, "HSE06, relaxed": -0.28}, "standard_deviation": {"r²SCAN": 0.38, "HSE06": 0.32, "DD-PBE0": 0.31, "HISS": 0.24, "HSE06, relaxed": 0.34}, "least": {"r²SCAN": -0.73, "HSE06": -0.59, "DD-PBE0": -1.4, "HISS": -1.48, "HSE06, relaxed": -0.68}, "most": {"r²SCAN": 0.42, "HSE06": 0.38, "DD-PBE0": -0.48, "HISS": -0.76, "HSE06, relaxed": 0.3}}}